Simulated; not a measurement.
{"formula": "Rb3K4NaBr8", "space_group": "R-3m", "property": "band gap", "method": {"name": "HSE06, without phonons or spin–orbit coupling, but for the values that name the coupling", "program": "dft"}, "notes": ["Whether the gap is direct is left open, since the calculated cell is nearly 4 copies of a smaller one, whose bands it folds together.", "The change that spin–orbit coupling makes to the gap is from HSE06 made self-consistent with it."], "structure": {"cell": {"a": 9.332, "c": 22.836}, "sites": [["Rb", "9d", 0.5, 0, 0.5], ["K", "3a", 0, 0, 0], ["K", "9e", 0.5, 0, 0], ["Na", "3b", 0, 0, 0.5], ["Br", "6c", 0, 0, 0.2546], ["Br", "18h", 0.158, 0.842, 0.5832]], "relaxed_in": "r²SCAN+rVV10", "starting_structure": "a calculated one from the Alexandria database"}, "values": {"band_gap_eV": 5.46, "gap_type": null, "least_direct_gap_eV": null, "band_gap_with_spin_orbit_eV": 5.29}, "ground_state": {"method": "r²SCAN+rVV10", "program": "dft", "energy_above_hull_meV_per_atom": 21, "band_gap_eV": 4.83, "magnetic_order": "none"}, "notes_on_the_results": {"on_the_method": {"known_error": "In our tests on ten ionic halides to which it gave 4 to 6 eV, HSE06 was 1.1 to 2.6 eV narrower than the measured band gap."}}, "run_times": {"this_property": ["HSE06 single point (16 atoms, 2×2×2 k-mesh): 10 s on 16 vCPUs (Intel Xeon).", "r²SCAN+SOC single point with band energies (16 atoms, 16 k-points, with a search for the band edges over many further k-points): 18 s on 16 vCPUs (Intel Xeon).", "HSE06 single point with band energies (16 atoms, 9 k-points, bands at 3 k-points): 28 s on 16 vCPUs (Intel Xeon).", "HSE06+SOC single point (16 atoms, 9 k-points): 54 s on 16 vCPUs (Intel Xeon).", "r²SCAN single point, 2 runs (16 atoms): 7 s (16 k-points) and 24 s (4×4×4 k-mesh) on 4 vCPUs (Intel Xeon).", "r²SCAN single point with band energies (16 atoms, 16 k-points, bands at 30 k-points): 7 s on 16 vCPUs (Intel Xeon).", "r²SCAN single point with band energies (16 atoms, 16 k-points, bands at 3 k-points): 7 s on 4 vCPUs (Intel Xeon).", "Together these used 34 vCPU-minutes."]}}